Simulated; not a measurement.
{"formula": "Sc2VAl3", "space_group": "R-3m", "property": "Bader charges", "method": {"name": "r²SCAN, with Bader's analysis of the density", "program": "our DFT code", "known_error": "In our tests on over 100 crystals, our DFT code's and VASP's mean charges of an element differed by 0.01 e in the median, and by about 0.3 e at most, in perchlorates, where our DFT code's match a calculation with all the electrons."}, "notes": ["A Bader charge is not an oxidation state: in a salt it's usually smaller, and in an alloy it also counts how the atoms share the space.", "Our own script averages the atoms' charges, and gives any maximum of the density on a bond between two like atoms of a non-metal or metalloid to those atoms.", "Electrons between the atoms, as in an electride, count as an atom's unless the density has a maximum there.", "The remaining notes are on the crystal's structure and ground state.", "r²SCAN can give a metal moments that are too large, or that the real one lacks, and can choose the wrong order."], "structure": {"cell": {"a": 5.385, "c": 13.026}, "sites": [["Sc", "6c", 0, 0, 0.3725], ["V", "3a", 0, 0, 0], ["Al", "9d", 0.5, 0, 0.5]], "relaxed_in": "r²SCAN", "starting_structure": "a calculated one from the Alexandria database"}, "values": {"mean_charges_e": {"Sc": 1.42, "V": -0.2, "Al": -0.88}, "mean_basin_volumes_Å3": {"Sc": 12.8, "V": 18.1, "Al": 21.8}}, "ground_state": {"method": "r²SCAN", "program": "our DFT code", "energy_above_hull_meV_per_atom": 0, "magnetic_order": "antiferromagnetic"}, "run_times": {"this_property": ["Our DFT code, r²SCAN single point with Bader charges (12 atoms, 500 k-points, spin-polarised): 20 s on 16 vCPUs (AMD EPYC)."]}}